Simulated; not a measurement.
{"formula": "VCoP", "space_group": "Pnma", "property": "relaxed structure and formation energy", "method": {"name": "r²SCAN", "program": "dft", "known_error": "On magnetic metals in our tests, it missed measured formation enthalpies by 0.08 eV per atom and volumes by 2% on average. Its competing phases and elements may have used any of our builds. Put on one zero, their energies agreed within 0.13 meV per atom in nine of ten, but about one magnetic run in fifty ended in another state."}, "notes": ["A learned potential took the relaxation's first steps, and DFT finished it. No distortion of lower symmetry was looked for, except any that an order of spins or orbitals brings, so the crystal may be unstable against one.", "The hull is built from a list of measured and predicted phases of these elements, in the same method. Most of those were relaxed by a learned potential and then loosely by DFT, which in a few left the potential's cell as it was.", "In our tests the cohesive energies of 22 transition metals missed by 0.4 eV per atom on average, and a compound carries its elements' errors in proportion.", "The formation energy is relative to bcc V, ferromagnetic fcc Co (lower in r²SCAN than its usual form) and black P (measured enthalpies usually start from red P or else from white P, which lies higher).", "Our list of phases has no other structure of this formula, so none was compared.", "r²SCAN puts the magnetic metals Cr, Fe and Co too low in energy beside many of their compounds, so one that has been made can seem unstable, most of all where that element is among its competing phases. In our tests, the formation energies of CoSb, Co₂P, Zr₂Co, HfCo₂, FeGe, FeSi and Cr₃Si lay about 0.1 to 0.2 eV per atom above measured ones, but those of Pt's alloys with Cr or Fe (CrPt₃, FePt, FePt₃ and Fe₃Pt) lay about as far below.", "r²SCAN can give a metal moments that are too large, or that the real one lacks, and can choose the wrong order."], "caution": "Some of these results are doubtful; see the notes after them.", "values": {"formation_energy_eV_per_atom": -0.838, "energy_above_hull_meV_per_atom": 0, "cohesive_energy_eV_per_atom": 5.1, "band_gap_eV": 0.0, "states_at_fermi_level_per_eV_per_atom": 0.07, "unenhanced_sommerfeld_coefficient_mJ_per_K2_per_mol_of_atoms": 0.18, "density_g_per_cm3": 6.85, "volume_Å3_per_atom": 11.38, "magnetic_order": "antiferromagnetic", "kind_of_order_is_decided_in_this_method": true, "net_moment_μB_per_formula_unit": 0.0, "dimensions_of_bonding": 3, "is_polar": false, "nearest_neighbours_Å": {"Co–P": 2.2, "V–P": 2.41}, "neighbours": {"V": "5 P (1 at 2.41, 2 at 2.48 and 2 at 2.53 Å), 6 Co (1 at 2.66, 2 at 2.68 and 3 at 2.73 Å) and 4 V (2 at 2.91 and 2 at 3.08 Å) [1 more P at 3.35 Å]", "Co": "4 P (1 at 2.20, 1 at 2.22 and 2 at 2.23 Å), 2 Co at 2.55 Å and 6 V (1 at 2.66, 2 at 2.68 and 3 at 2.73 Å) [CoP₄ tetrahedron, angles 99 to 116°]", "P": "4 Co (1 at 2.20, 1 at 2.22 and 2 at 2.23 Å) and 5 V (1 at 2.41, 2 at 2.48 and 2 at 2.53 Å)"}, "lowest_mixture_of_other_formulas": [{"formula": "V2Co12P7", "space_group": "P-6", "share_of_atoms": 0.5, "formation_energy_eV_per_atom": -0.546, "structure_is_by_analogy": true}, {"formula": "V12P7", "space_group": "P-6", "share_of_atoms": 0.452, "formation_energy_eV_per_atom": -0.916, "structure_is_from": "the Materials Project"}, {"formula": "Co", "share_of_atoms": 0.048}], "energy_above_that_mixture_meV_per_atom": -151}, "structure": {"cell": {"a": 5.818, "b": 3.544, "c": 6.622}, "sites": [["V", "4c", 0.0262, 0.25, 0.1728], ["Co", "4c", 0.1405, 0.25, 0.5619], ["P", "4c", 0.2661, 0.25, 0.8759]], "relaxed_in": "r²SCAN", "before_relaxation": {"source": "a calculated one from the Materials Project", "space_group": "Pnma", "cell": {"a": 5.826, "b": 3.546, "c": 6.624}, "sites": [["V", "4c", 0.026, 0.25, 0.1726], ["Co", "4c", 0.1406, 0.25, 0.5618], ["P", "4c", 0.2666, 0.25, 0.8759]]}}, "notes_on_the_results": {"notes": ["The states at the Fermi level are averaged over about 0.1 eV. Its bands overlap so little that this average may be what gives it most of them, so they and the Sommerfeld coefficient are only rough.", "Through its 5 P, V shares edges with 6 V and 6 Co, and corners with 8 V (V–P–V 135 to 139°) and 8 Co. Through its 4 P, Co shares edges with 6 V and 2 Co, and corners with 8 V and 8 Co (Co–P–Co 106 to 127°).", "The relaxed crystal is itself among the listed phases, one from the Materials Project, and the Materials Project or the COD lists a sample in its space group.", "Any gap is under 0.05 eV, as the valence and conduction bands touch or nearly do. They are at most 0.01 eV apart.", "Its bands, in r²SCAN, touch or overlap only slightly, and that functional can close a real gap."]}, "run_times": {"relaxation_and_ground_state": ["r²SCAN single point, 6 runs (12 atoms): from 10 s (72 k-points, spin-polarised) to 38 s (320 k-points, spin-polarised, light settings) on 4 vCPUs, summing to 2.3 min.", "r²SCAN single point, 16 runs (spin-polarised): from 8 s (12 atoms, 320 k-points, light settings) to 40 s (24 atoms, 192 k-points, light settings) on 16 vCPUs (AMD EPYC), summing to 4.7 min.", "r²SCAN relaxation, 4 runs (spin-polarised): from 15 s (12 atoms, 280 k-points, 5 steps) to 42 s (24 atoms, 160 k-points, 6 steps) on 16 vCPUs (AMD EPYC), summing to 98 s.", "r²SCAN single point with band energies, 4 runs (12 atoms, 600 k-points, spin-polarised): from 26 s (bands at 14 k-points) to 59 s (bands at 445 k-points) on 16 vCPUs (AMD EPYC), summing to 3.1 min.", "Together these used 2.7 vCPU-hours."]}}